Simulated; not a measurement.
{"formula": "ZrNiPd2", "space_group": "P4/mmm", "property": "orbital make-up of the electronic states", "method": {"name": "r²SCAN, with Löwdin's projections of the states", "program": "our DFT code", "known_error": "In our tests on 61 crystals, our DFT code and VASP agreed within 0.05 eV on a centre and 1 point on a share nine times in ten, but another choice of orbitals often changes a share by 10 to 60% of itself, and typically moves a centre by 0.1 eV, or by 0.3 for an early metal's d and 0.7 for a metal's p."}, "notes": ["Our DFT code projects the states on free atoms' orbitals, made orthogonal by Löwdin's method, and our own script averages over energy, so counts and shares are approximate.", "A shell's centre is the mean energy of the middle 80% of its filled states, over all its element's atoms, and its marks are the means around their 10% and 90% points. Its count includes its share of the bonds, so a formally empty shell has one too.", "Energies are from the Fermi level, and states are counted down to −12 eV, or −17 for Zr 4d. A shell may have gaps between its marks, so its centre is a mean and needn't be a level. Weight in a distant band can pull a mark far out, and the centre too.", "Densities of states are of both spins, and are converged to about 5%, except beside narrow peaks and in dips. Those at the Fermi level are averaged over about 0.1 eV, so beside a steep edge they take in its tail.", "The rest of the states lies in shells that aren't named, such as most elements' outer s, or in no orbital, as between the atoms. Most metals' empty p shells aren't projected on, so their neighbours' counts and shares take in part of that weight."], "structure": {"cell": {"a": 3.909, "c": 3.928}, "sites": [["Zr", "1a", 0, 0, 0], ["Ni", "1c", 0.5, 0.5, 0], ["Pd", "2e", 0, 0.5, 0.5]], "relaxed_in": "r²SCAN", "starting_structure": "a calculated one from the Alexandria database"}, "values": {"filled_shells": {"Zr 4d": {"electrons_per_atom": 2.9, "centre_eV": -4.05, "lower_mark_eV": -6.2, "upper_mark_eV": -1.7}, "Ni 3d": {"electrons_per_atom": 8.9, "centre_eV": -2.45, "lower_mark_eV": -4.1, "upper_mark_eV": -1.6}, "Pd 4d": {"electrons_per_atom": 9.2, "centre_eV": -4.55, "lower_mark_eV": -6.0, "upper_mark_eV": -2.6}}, "states_at_the_fermi_level_per_eV_per_atom": 0.24, "mean_states_per_eV_per_atom_in_ranges_from_the_fermi_level": {"−1.5 to 0 eV": 0.18, "−0.3 to 0 eV": 0.081, "0 to 0.3 eV": 1.41, "0 to 1.5 eV": 1.19}, "shares_at_the_fermi_level_percent": {"Zr 4d": 47, "Ni 3d": 13, "Pd 4d": 10, "the rest": 29}, "states_at_the_fermi_level_per_eV_per_atom_of_its_element": {"Zr 4d": 0.46, "Ni 3d": 0.13, "Pd 4d": 0.048}}, "ground_state": {"method": "r²SCAN", "program": "our DFT code", "energy_above_hull_meV_per_atom": 71, "magnetic_order": "none"}, "notes_on_the_results": {"notes": ["Within 1.5 eV of the Fermi level the density of states, per eV and atom and averaged over about 0.1 eV, is highest (2.38) at +0.30 eV. It stays above half of that from +0.12 to +0.88 eV. Within 1.5 eV of the Fermi level it is lowest (0.036) at −0.30 eV."]}, "run_times": {"this_property": ["Our DFT code, r²SCAN single point with density of states (4 atoms, 9×9×9 k-mesh, 17×17×17 k-mesh for the density of states): 19 s on 4 vCPUs (AMD EPYC)."]}}